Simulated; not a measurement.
{"film": "amorphous In–Zn oxide (In:Zn = 5:1)", "defect": "an oxygen vacancy", "method": "Plane-wave PAW DFT in VASP 6.6.1, with the potentials In_d, Ga_d_GW, Zn, O and H, at 450 eV, in a periodic amorphous cell of about 72 metal atoms, made self-consistent at the one k-point (¼, ¼, ¼). Each run begins with a rough one in PBEsol, which in a charged cell gives a BRMIX warning, as it starts from neutral atoms. Every run is a single point at a structure that r²SCAN relaxed in our DFT code, in a cell that a learned potential had quenched. A defect's structure is a minimum from a search about one site. It needn't be the lowest there, nor its charge the stable one. The cell has one defect for about 100 O, and a uniform background cancels any charge. Its O are matched to the perfect film's by the least movement, which also names any vacant site, and a distance from the defect is from the nearest of that site and its H. r²SCAN and LAK are meta-GGAs, and HSE06 is a screened hybrid. A shift is a core electron's binding energy, as XPS sees it, less its element's mean in the perfect cell. An initial-state shift has no hole, and is that of the depth of r²SCAN's 1s level, for the metals too. A shift with the hole comes from the cost in total energy of taking an electron from one atom's O 1s, In 3d, Ga 2p or Zn 2p shell and out of the cell, while the valence electrons relax, without spin, and the atoms and the other core electrons are held. That cost less the 1s level's depth is set against its mean over eight O, or two atoms of that metal, drawn at random from the perfect cell, and the difference is added to the initial-state shift. A defect's cell is aligned with the perfect one on the levels of the half of the atoms that lie furthest from the defect. The atoms described are any hydroxyl's O, the nearest metal to any H on metal and, where electrons are trapped, the nearby metal or pair of metals whose spheres gain most s electrons in r²SCAN. Beside an H, those must also match the metals that hold the electrons in our DFT code. If that leaves no O or no metal, the most changed one is added, which is that within 4 Å whose 1s level the defect moves most, up or down. In, Ga and Zn count as bonded to O within 2.65, 2.35 and 2.5 Å, and to H within 2.45, 2.2 and 2.25, and H to O within 1.3.", "film's_making": "The film is modelled by 7 cubic, periodic and stoichiometric cells of 174 atoms, with no surface and no hydrogen of their own. A learned potential cooled each from a melt, at 30 K/ps from 1,900 to 700 K, at no pressure. Most compositions were cooled more slowly, but those like this one then tend to crystallise. 1 more of this film's cells was dropped for beginning to crystallise. r²SCAN relaxed the cells to zero pressure, though a cube keeps a shear stress of about 1 GPa, and aged them: it put a vacancy (neutral, and +2) or a proton at each O, or a hydride beside each metal atom, relaxed, undid that and relaxed again, and kept any form that was over 0.04 eV lower with no O–O or metal–metal bond. A wider search can still find lower ones. A sputtered or ALD film isn't made so, and its structure may differ.", "known_errors": "An initial-state shift can have the wrong sign beside a defect: in our first 450 or so defects, r²SCAN's hole added 0.4 to 1.0 eV at a hydroxyl, and took 0.3 to 1.0 eV from a metal with trapped electrons, 0.2 ± 0.1 from a hydride's metal and 0.1 ± 0.2 from an O beside a vacancy. Beside a charged defect that was alone, with no free carriers, the shifts would be roughly 0.2 eV higher for each positive charge and lower for each negative one, which can be 100% of them, and that isn't added. The few drawn atoms leave the zero of the shifts with a hole unsure by about 0.04 eV, or 8% of a shift of 0.5 eV. In five defects' cells, a cutoff of 600 eV or four k-points moved r²SCAN's shifts by at most 0.01 eV, or 2% of their mean size. Between gases, such shifts were within about 5% of those of PySCF with all electrons, though each metal had only two or three gases. No larger cell was tried, and no second code has repeated a film.", "lab_check": "Against hydroxyls' measured O 1s shifts in eight crystalline hydroxides and oxyhydroxides, r²SCAN's were 14% (0.16 eV) off on average, mostly too small, which passes our bar of 25%. LAK's and HSE06's were 12% off. In amorphous InGaZnO₄, ZnGa₂O₄ and ZnAl₂O₄, seven separations of O 1s from a metal's line, less the same in that metal's own oxide, were 92% (0.23 eV) off in r²SCAN, which misses that bar, though the sources themselves scatter by 0.1 to 0.3 eV. The shifts of metal–metal bonds in GaSe and InSe had the right sign and were 33% too small, but are too few for a test. No shift at a vacancy or a hydride was checked.", "series": "XPS shifts: oxygen vacancies in amorphous In–Zn oxide (In:Zn = 5:1)", "cell": {"name": "cell 3, site 108", "atoms_with_no_defect": "In60 Zn12 O102", "side_Å": 13.24, "film's_density_g/cm³": 6.63}, "charge": "0", "metals_about_the_vacant_site_in_the_perfect_film": "In3", "atoms_within_4_Å_of_the_defect_or_described_below,_by_their_numbers_in_this_cell,_xyz_in_Å": "the vacant site: 0.00 0.00 0.00; In 58: -1.49 0.70 -0.14; In 10: 1.46 -0.16 -1.12; In 39: 0.69 -0.62 1.85; O 73: -2.03 -1.45 0.23; O 164: 2.67 -0.43 0.85; O 83: 0.45 -2.65 1.11; O 115: -1.67 1.63 1.82; O 148: 1.03 -2.18 -1.72; O 91: 1.76 1.94 -1.65; O 129: 1.23 1.41 2.52; O 166: -2.35 0.06 -2.15; O 143: -1.10 2.63 -1.54; O 72: -1.42 -1.05 2.83; In 7: -0.45 -3.34 -0.89; O 88: 0.55 0.14 -3.54; In 15: 0.23 2.13 -3.09; In 34: -0.14 3.13 2.13; Zn 62: 3.08 1.36 1.82; In 42: -1.20 -1.01 -3.56; O 171: 3.42 -0.35 -1.84; In 41: -1.87 -2.92 1.81; O 157: -3.47 1.85 -0.33; In 32: -3.34 -1.68 -1.32", "about_this_form": ["In r²SCAN this form's highest filled level lies over the conduction edge or within 0.3 eV of it, so in a larger cell the band may take its electrons."], "atoms": [{"line": "O 1s of atom 143", "is": "the most changed O within 4 Å", "neighbours_(and_how_many_O_each_metal_has)": "Zn at 2.00 Å (4 O), In at 2.11 Å (5 O), In at 2.19 Å (6 O), In at 2.41 Å (5 O)", "from_the_defect_Å": 3.24, "in_the_perfect_film": "Zn at 1.98 Å (4 O), In at 2.08 Å (5 O), In at 2.15 Å (6 O)", "moved_from_there_Å": 0.1, "initial-state_shift_in_r²SCAN_eV": 0.25, "of_which_the_change_from_the_perfect_film_eV": 0.28, "shift_with_the_hole_eV": {"r²SCAN": 0.04, "LAK": 0.03, "HSE06": 0.02}}, {"line": "In 3d of atom 10", "is": "a metal with a share of the trapped electrons", "neighbours": "O at 2.10, 2.15, 2.19, 2.33 and 2.60 Å; nearest metal In at 3.10 Å", "from_the_defect_Å": 1.85, "in_the_perfect_film": "O at 2.06, 2.06, 2.15, 2.20, 2.39 and 2.46 Å; nearest metal In at 3.24 Å", "moved_from_there_Å": 0.22, "s_electrons_gained_in_r²SCAN": 0.07, "initial-state_shift_in_r²SCAN_eV": 0.36, "of_which_the_change_from_the_perfect_film_eV": 0.45, "shift_with_the_hole_eV": {"r²SCAN": -0.26, "LAK": -0.3, "HSE06": -0.3}}, {"line": "In 3d of atom 58", "is": "a metal with a share of the trapped electrons", "neighbours": "O at 2.18, 2.25, 2.28, 2.30 and 2.41 Å; nearest metal In at 3.14 Å", "from_the_defect_Å": 1.65, "in_the_perfect_film": "O at 2.03, 2.13, 2.14, 2.24 and 2.25 Å; nearest metal In at 3.12 Å", "moved_from_there_Å": 0.49, "s_electrons_gained_in_r²SCAN": 0.07, "initial-state_shift_in_r²SCAN_eV": 0.65, "of_which_the_change_from_the_perfect_film_eV": 0.47, "shift_with_the_hole_eV": {"r²SCAN": -0.02, "LAK": -0.03, "HSE06": -0.07}}], "other_atoms_within_4_Å": {"columns": "the atom (and its neighbours), its distance from the defect in Å, its initial-state shift in r²SCAN, and the change in that from the perfect film, in eV", "rows": ["In 39 (5 O, was 6 O) 2.07 0.44 0.57", "O 73 (In3, was In4) 2.51 -0.11 -0.22", "O 164 (In3Zn) 2.83 0.04 0.20", "O 83 (In4) 2.91 0.20 0.06", "O 115 (In4) 2.96 0.16 0.07", "O 148 (In3) 2.97 -0.08 0.02", "O 91 (In4) 3.10 -0.24 0.07", "O 129 (In3Zn) 3.14 0.17 0.16", "O 166 (In4) 3.19 0.30 -0.18", "O 72 (In4) 3.33 0.17 0.20", "In 7 (5 O) 3.48 0.26 -0.14", "O 88 (In4) 3.58 0.20 -0.19", "In 15 (5 O) 3.76 0.09 -0.02", "In 34 (5 O) 3.79 -0.29 0.06", "Zn 62 (4 O) 3.83 0.03 0.18", "In 42 (5 O) 3.89 0.08 -0.14", "O 171 (In4) 3.90 0.00 -0.01", "In 41 (6 O) 3.92 -0.19 -0.08", "O 157 (In4) 3.95 -0.03 -0.19", "In 32 (5 O) 3.96 0.07 0.00"]}, "initial-state_shifts_in_r²SCAN_of_the_cell's_101_O": {"mean_change_from_the_perfect_film_of_the_13_within_4_Å_eV": 0.02, "greatest_eV": {"here": 0.66, "at_the_same_sites_in_the_perfect_film": 0.75}, "number_over_+0.8_eV": {"here": 0, "at_the_same_sites_in_the_perfect_film": 0}}, "mean_seconds_for_one_hole_on_16_vCPUs,_with_the_last_two_starting_from_r²SCAN's_orbitals": {"the start in PBEsol": 212, "r²SCAN": 331, "LAK": 467, "HSE06": 2158}, "run_times": ["r²SCAN ground state, with core levels and field gradients, in VASP, 2 runs (173 to 174 atoms): 604 to 722 s each on 16 vCPUs (AMD EPYC).", "single points with a core hole in r²SCAN, then LAK, then HSE06, in VASP, 3 runs (173 atoms): 2,547 to 3,912 s each on 16 vCPUs (AMD EPYC, Intel Xeon).", "LAK ground state, with core levels and field gradients, in VASP (173 atoms): 738 s on 16 vCPUs (Intel Xeon).", "HSE06 ground state, with core levels and field gradients, in VASP (173 atoms): 3,873 s on 16 vCPUs (AMD EPYC)."]}